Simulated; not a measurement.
{"material": "amorphous Si₇₇Al₁₂P₁₁ oxide", "family": "silicate glasses and oxynitrides", "design": {"base": "Si", "second": "Al", "second_percent": 12, "third": "P", "third_percent": 11, "fourth": null, "fourth_percent": 0, "nitrogen": 0}, "nominal_atomic_percent": {"Al": 4.01, "O": 66.61, "P": 3.67, "Si": 25.71}, "method": "One cell of this glass, which learned potentials quenched from the melt and DFT then relaxed. One cell's values scatter about the glass's. Springs kept the hot anions from pairing. So fast a quench leaves more disorder than a real glass has, and the composition may really crystallise or unmix. VASP then calculated the cells in r²SCAN+rVV10 at one k-point, without spin. A cell counts as relaxed if no force is over 0.15 eV/Å. A learned potential proposes how the ions follow a strain or a field, and directions in which it slides are pinned. That can leave one cell's modulus a fifth too high. The moduli are Voigt's averages, an upper bound. Neighbours are counted within 1.32 times the cation's usual distance to its three nearest anions, and their means are over the cations. The mean bond length averages each kind of bond's median. The formation energy is from the elements' crystals and molecules, whose runs had their own cutoff and k-meshes, with no correction. The electrons' responses are plain r²SCAN's. The spectrum is of independent electrons on a finer mesh, with the empty bands raised by HSE06's shift. Tauc's line is fitted where α is 30,000 to 200,000 per cm, and no gap is given where it ends well below the cells' lowest transitions. The index is at 633 nm, from ε∞ in a finite field, with that spectrum's dispersion.", "check_against_measurements": {"summary": "Against measurements on dense films and bulk glasses of oxides and oxynitrides, this method's mean error, and its root-mean-square error in a change, were: density 1% low and 5% (45 cases); Young's modulus 18% low and 21% (29 cases); index 1% high and 3% (34 cases); dielectric constant κ 3% low and 37% (76 cases); Tauc gap 13% low and 23% (31 cases, and 1 with no value). Over amorphous materials of all sorts, they were 1% high and 2% for 50 bond lengths, and 1% high and 13% for 53 coordination numbers. No formation energy or thermal conductivity was compared.", "properties": {"density": {"bar": "met", "least_change_taken_as_resolved": "12%"}, "Young's modulus": {"bar": "missed, with an error in a change of 21% (23% among films), against a bar of 11% and 64% for predicting no change", "least_change_taken_as_resolved": "26%"}, "refractive index": {"bar": "missed, with an error in a change of 4.1% among films, against a bar of 3.5% and 19% for predicting no change", "least_change_taken_as_resolved": "7%"}, "dielectric constant κ": {"bar": "missed, with an error in a change of 37% (45% among films), against a bar of 15% and 90% for predicting no change", "least_change_taken_as_resolved": "57%"}, "Tauc gap": {"bar": "missed, with an error in a change of 23%, against a bar of 9% and 39% for predicting no change", "least_change_taken_as_resolved": "26%"}, "mean bond length": {"bar": "missed, with an error in a change of 2.7% among films, against a bar of 2% and 22% for predicting no change", "least_change_taken_as_resolved": "4%"}, "mean coordination number": {"bar": "missed, with an error in a change of 13% (15% among films), against a bar of 10% and 69% for predicting no change", "least_change_taken_as_resolved": "17%"}}}, "atoms_in_the_cell": {"Al": 4, "O": 68, "P": 4, "Si": 26}, "density_g_per_cm3": 2.397, "youngs_modulus_gpa": 72.243, "mean_coordination": 4.0, "mean_bond_length_angstrom": 1.624, "formation_energy_ev_per_atom": -2.908, "bulk_modulus_gpa": 41.153, "shear_modulus_gpa": 29.916, "failures": [], "structure_from_the_learned_potential": {"cubic_cell_side_angstrom": 11.265, "positions_angstrom": {"Al": [[0.573, 10.768, 7.354], [2.511, 3.807, 8.866], [5.555, 5.831, 3.219], [8.276, 10.705, 0.371]], "O": [[2.533, 3.928, 4.46], [8.749, 6.092, 3.12], [4.859, 9.446, 2.774], [8.028, 1.947, 8.448], [3.892, 2.133, 5.848], [8.632, 8.371, 6.301], [4.194, 6.808, 0.341], [3.737, 9.099, 7.462], [10.079, 3.228, 7.259], [6.416, 8.316, 5.006], [4.757, 2.173, 0.863], [6.367, 0.076, 0.238], [7.391, 4.614, 8.725], [1.023, 1.528, 1.787], [1.823, 5.955, 0.646], [0.139, 4.275, 5.318], [10.844, 9.062, 1.998], [4.26, 9.69, 5.119], [0.341, 3.886, 2.869], [10.86, 7.612, 5.094], [2.39, 10.722, 2.756], [5.168, 4.408, 2.333], [8.943, 10.766, 1.972], [8.604, 0.832, 10.637], [3.419, 2.455, 8.391], [2.794, 3.856, 1.685], [8.426, 3.532, 3.485], [2.147, 8.188, 10.446], [5.943, 8.764, 0.279], [6.392, 9.474, 7.373], [10.751, 9.953, 6.304], [9.357, 9.521, 4.06], [10.835, 8.127, 10.275], [7.303, 2.142, 1.46], [2.084, 8.549, 5.04], [5.019, 10.12, 9.523], [9.048, 7.023, 0.614], [2.965, 4.11, 10.544], [9.309, 11.038, 8.391], [6.294, 6.508, 10.13], [8.956, 5.035, 5.67], [11.026, 11.189, 3.37], [0.85, 10.149, 8.99], [9.865, 2.555, 1.449], [5.808, 2.833, 7.559], [6.347, 2.605, 10.207], [6.579, 6.581, 1.591], [10.284, 1.928, 9.365], [8.482, 9.278, 10.74], [0.848, 3.314, 8.73], [4.853, 0.348, 7.476], [1.273, 6.179, 3.688], [2.646, 8.343, 1.74], [6.667, 5.329, 4.425], [8.676, 6.982, 9.302], [4.551, 7.115, 3.754], [0.348, 1.27, 7.326], [0.727, 3.742, 0.353], [6.797, 6.906, 7.447], [3.885, 10.419, 0.618], [2.071, 10.764, 6.442], [2.305, 5.439, 8.408], [1.741, 6.307, 6.106], [10.926, 5.648, 7.512], [1.717, 1.432, 4.328], [3.999, 2.158, 3.279], [1.028, 7.752, 8.131], [8.204, 4.565, 1.061]], "P": [[11.092, 2.418, 8.117], [10.079, 10.042, 2.772], [9.01, 0.968, 9.167], [2.103, 4.45, 0.448]], "Si": [[1.24, 0.53, 3.071], [2.67, 7.384, 0.454], [9.273, 7.908, 10.517], [3.016, 2.38, 4.553], [1.198, 6.249, 7.615], [7.302, 6.254, 8.85], [6.875, 3.071, 8.732], [0.152, 2.873, 1.656], [5.025, 8.603, 4.191], [8.448, 3.191, 1.9], [2.948, 9.52, 6.054], [5.752, 7.166, 0.217], [1.161, 7.247, 4.928], [8.233, 6.097, 1.589], [9.93, 8.898, 5.497], [5.242, 10.142, 11.08], [4.469, 1.906, 7.335], [4.26, 3.15, 2.053], [1.114, 4.61, 4.09], [6.222, 1.795, 0.318], [0.887, 8.638, 9.476], [3.432, 9.739, 2.035], [8.202, 4.987, 4.237], [7.047, 8.26, 6.52], [4.982, 10.06, 7.903], [10.321, 4.63, 6.427]]}}, "structure_relaxed_by_dft": {"cubic_cell_side_angstrom": 11.24, "positions_angstrom": {"Al": [[0.576, 10.759, 7.337], [2.52, 3.802, 8.844], [5.53, 5.816, 3.206], [8.236, 10.68, 0.37]], "O": [[2.526, 3.923, 4.447], [8.73, 6.091, 3.131], [4.85, 9.426, 2.764], [8.016, 1.925, 8.426], [3.879, 2.125, 5.833], [8.621, 8.336, 6.297], [4.18, 6.777, 0.348], [3.728, 9.071, 7.442], [10.052, 3.236, 7.251], [6.405, 8.287, 4.997], [4.724, 2.164, 0.844], [6.35, 0.07, 0.25], [7.398, 4.591, 8.709], [1.025, 1.516, 1.773], [1.8, 5.938, 0.635], [0.132, 4.278, 5.302], [10.807, 9.028, 2.0], [4.26, 9.681, 5.105], [0.331, 3.871, 2.855], [10.839, 7.589, 5.082], [2.378, 10.691, 2.766], [5.16, 4.395, 2.311], [8.908, 10.729, 1.968], [8.588, 0.822, 10.609], [3.414, 2.439, 8.379], [2.776, 3.857, 1.684], [8.415, 3.527, 3.491], [2.151, 8.175, 10.424], [5.926, 8.738, 0.287], [6.385, 9.439, 7.367], [10.738, 9.934, 6.286], [9.329, 9.496, 4.056], [10.819, 8.121, 10.244], [7.272, 2.138, 1.469], [2.08, 8.547, 5.014], [5.009, 10.102, 9.504], [9.021, 7.021, 0.612], [2.955, 4.104, 10.521], [9.318, 11.01, 8.373], [6.291, 6.483, 10.115], [8.924, 5.043, 5.676], [10.985, 11.159, 3.355], [0.865, 10.152, 8.97], [9.831, 2.532, 1.44], [5.799, 2.825, 7.538], [6.339, 2.59, 10.181], [6.56, 6.565, 1.603], [10.268, 1.93, 9.348], [8.451, 9.263, 10.699], [0.856, 3.317, 8.693], [4.856, 0.341, 7.448], [1.272, 6.17, 3.658], [2.629, 8.313, 1.751], [6.634, 5.315, 4.418], [8.67, 6.959, 9.273], [4.523, 7.099, 3.746], [0.336, 1.28, 7.304], [0.715, 3.728, 0.34], [6.776, 6.872, 7.433], [3.86, 10.39, 0.614], [2.075, 10.759, 6.427], [2.324, 5.433, 8.38], [1.754, 6.303, 6.078], [10.919, 5.65, 7.498], [1.695, 1.43, 4.325], [3.98, 2.142, 3.263], [1.048, 7.756, 8.102], [8.194, 4.561, 1.067]], "P": [[11.066, 2.427, 8.099], [10.043, 10.014, 2.767], [9.003, 0.96, 9.148], [2.088, 4.436, 0.444]], "Si": [[1.228, 0.527, 3.066], [2.659, 7.359, 0.458], [9.256, 7.898, 10.486], [3.003, 2.371, 4.54], [1.218, 6.251, 7.59], [7.294, 6.228, 8.834], [6.87, 3.055, 8.709], [0.142, 2.856, 1.641], [5.018, 8.583, 4.181], [8.425, 3.182, 1.905], [2.944, 9.509, 6.034], [5.74, 7.138, 0.225], [1.166, 7.236, 4.897], [8.218, 6.094, 1.597], [9.909, 8.874, 5.488], [5.224, 10.114, 11.061], [4.462, 1.897, 7.314], [4.242, 3.141, 2.04], [1.107, 4.602, 4.068], [6.198, 1.789, 0.323], [0.898, 8.636, 9.453], [3.414, 9.712, 2.035], [8.174, 4.981, 4.241], [7.036, 8.224, 6.511], [4.975, 10.033, 7.887], [10.296, 4.638, 6.417]]}}, "run_times": ["melt and quench on the learned potential PET-MAD-S 1.6 (with VASP's single points, to correct its pressure), 6 runs (101 to 102 atoms): 5,398 to 9,985 s each on 4 vCPUs (AMD EPYC).", "r²SCAN+rVV10 relaxation in VASP, 6 runs (101 to 102 atoms): 239 to 852 s each on 16 vCPUs (AMD EPYC, Intel Xeon).", "r²SCAN response to a field in VASP, 4 runs (101 to 102 atoms): 1,468 to 3,142 s each on 16 vCPUs (AMD EPYC).", "r²SCAN response to a field in VASP (again, by damped steps, as the Born charges had missed their sum rule), 2 runs (101 to 102 atoms): 2,243 to 3,324 s each on 16 vCPUs (AMD EPYC).", "r²SCAN+rVV10 force constants in VASP, 4 runs (101 to 102 atoms): 513 to 1,004 s each on 16 vCPUs (AMD EPYC).", "r²SCAN+rVV10 elastic constants in VASP, 6 runs (101 to 102 atoms): 736 to 1,193 s each on 16 vCPUs (AMD EPYC, Intel Xeon).", "HSE06 levels in VASP, 4 runs (101 to 102 atoms): 145 to 291 s each on 16 vCPUs (AMD EPYC).", "r²SCAN optical spectrum in VASP, 4 runs (101 to 102 atoms): 427 to 1,644 s each on 16 vCPUs (AMD EPYC, Intel Xeon)."]}